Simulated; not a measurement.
{"formula": "Yb3Rh3Ga8", "space_group": "Immm", "property": "orbital make-up of the electronic states", "method": {"name": "r²SCAN, with Löwdin's projections of the states", "program": "our DFT code", "known_error": "In our tests on 61 crystals, our DFT code and VASP agreed within 0.05 eV on a centre and 1 point on a share nine times in ten, but another choice of orbitals often changes a share by 10 to 60% of itself, and typically moves a centre by 0.1 eV, or by 0.3 for an early metal's d and 0.7 for a metal's p."}, "notes": ["Our DFT code projects the states on free atoms' orbitals, made orthogonal by Löwdin's method, and our own script averages over energy, so counts and shares are approximate.", "A shell's centre is the mean energy of the middle 80% of its filled states, over all its element's atoms, and its marks are the means around their 10% and 90% points. Its count includes its share of the bonds, so a formally empty shell has one too.", "Energies are from the Fermi level, and states are counted down to −12 eV, or −17 for Yb 5d, Ga 4s and Ga 4p. A shell may have gaps between its marks, so its centre is a mean and needn't be a level. Weight in a distant band can pull a mark far out, and the centre too.", "Densities of states are of both spins, and are converged to about 5%, except beside narrow peaks and in dips. Those at the Fermi level are averaged over about 0.1 eV, so beside a steep edge they take in its tail.", "The rest of the states lies in shells that aren't named, such as most elements' outer s, or in no orbital, as between the atoms. Most metals' empty p shells aren't projected on, so their neighbours' counts and shares take in part of that weight.", "The d shell of Yb is wide enough to take in part of the neighbours' states, so its weight in the filled states and at the Fermi level can be too high.", "These states are calculated without spin–orbit coupling, which would split Yb 4f.", "The remaining notes are on the crystal's structure and ground state.", "r²SCAN binds trivalent Yb too weakly, by about 0.6 eV for each Yb atom beyond its usual error, and divalent YbCl₂ by 0.4, in our tests against measurement. It also puts Yb's filled 4f levels too high, which narrows the gap of a compound of divalent Yb or closes it."], "caution": "The crystal's structure or ground state is in some doubt; see the notes after the results.", "values": {"filled_shells": {"Yb 5d": {"electrons_per_atom": 1.9, "centre_eV": -3.59, "lower_mark_eV": -8.3, "upper_mark_eV": -0.5}, "Yb 4f": {"electrons_per_atom": 13.7, "centre_eV": -0.33, "lower_mark_eV": -0.5, "upper_mark_eV": -0.2}, "Rh 4d": {"electrons_per_atom": 8.3, "centre_eV": -2.52, "lower_mark_eV": -4.4, "upper_mark_eV": -1.0}, "Ga 4s": {"electrons_per_atom": 1.0, "centre_eV": -6.86, "lower_mark_eV": -9.7, "upper_mark_eV": -2.5}, "Ga 4p": {"electrons_per_atom": 2.1, "centre_eV": -3.28, "lower_mark_eV": -7.7, "upper_mark_eV": -0.7}}, "states_at_the_fermi_level_per_eV_per_atom": 0.71, "mean_states_per_eV_per_atom_in_ranges_from_the_fermi_level": {"−1.5 to 0 eV": 2.47, "−0.3 to 0 eV": 4.03, "0 to 0.3 eV": 0.56, "0 to 1.5 eV": 0.38}, "shares_at_the_fermi_level_percent": {"Yb 4f": 45, "Ga 4p": 23, "Rh 4d": 17, "Yb 5d": 10, "Ga 4s": 3, "the rest": 2}, "states_at_the_fermi_level_per_eV_per_atom_of_its_element": {"Yb 5d": 0.34, "Yb 4f": 1.51, "Rh 4d": 0.55, "Ga 4s": 0.036, "Ga 4p": 0.28}}, "structure": {"cell": {"a": 4.157, "b": 9.621, "c": 12.444}, "sites": [["Yb", "2a", 0, 0, 0], ["Yb", "4i", 0, 0, 0.3263], ["Rh", "2d", 0.5, 0, 0.5], ["Rh", "4h", 0, 0.2254, 0.5], ["Ga", "8l", 0, 0.2851, 0.1208], ["Ga", "8l", 0, 0.3656, 0.3289]], "relaxed_in": "r²SCAN", "starting_structure": "a calculated one from the Materials Project"}, "ground_state": {"method": "r²SCAN", "program": "our DFT code", "energy_above_hull_meV_per_atom": 42, "magnetic_order": "none", "kind_of_order_is_decided_in_this_method": false}, "notes_on_the_results": {"notes": ["Within 1.5 eV of the Fermi level the density of states, per eV and atom and averaged over about 0.1 eV, is highest (11.45) at −0.30 eV. It stays above half of that from −0.42 to −0.23 eV. Within 1.5 eV of the Fermi level it is lowest (0.21) at the upper end of that range.", "The remaining notes are on the crystal's structure and ground state.", "The magnetic order is undecided, since the lowest states are too close to rank with confidence.", "Spin–orbit coupling takes the ground state's density of states at the Fermi level from 0.71 to 1.43 per eV per atom. So large a change may come from a sharp peak, and is then unreliable."]}, "run_times": {"this_property": ["Our DFT code, r²SCAN single point with density of states (14 atoms, 9×9×9 k-mesh, 17×17×17 k-mesh for the density of states): 2.4 min on 16 vCPUs (AMD EPYC)."]}}